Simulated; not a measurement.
{"formula": "NdNi2Si2", "space_group": "I4/mmm", "property": "orbital make-up of the electronic states", "method": {"name": "r²SCAN, with Löwdin's projections of the states", "program": "our DFT code", "known_error": "In our tests on 61 crystals, our DFT code and VASP agreed within 0.05 eV on a centre and 1 point on a share nine times in ten, but another choice of orbitals often changes a share by 10 to 60% of itself, and typically moves a centre by 0.1 eV, or by 0.3 for an early metal's d and 0.7 for a metal's p."}, "notes": ["Our DFT code projects the states on free atoms' orbitals, made orthogonal by Löwdin's method, and our own script averages over energy, so counts and shares are approximate.", "A shell's centre is the mean energy of the middle 80% of its filled states, over all its element's atoms, and its marks are the means around their 10% and 90% points. Its count includes its share of the bonds, so a formally empty shell has one too.", "Energies are from the Fermi level, and states are counted down to −12 eV, or −17 for Nd 5d and Si 3p. A shell may have gaps between its marks, so its centre is a mean and needn't be a level. Weight in a distant band can pull a mark far out, and the centre too.", "Densities of states are of both spins, and are converged to about 5%, except beside narrow peaks and in dips. Those at the Fermi level are averaged over about 0.1 eV, so beside a steep edge they take in its tail.", "The rest of the states lies in shells that aren't named, such as most elements' outer s, or in no orbital, as between the atoms. Most metals' empty p shells aren't projected on, so their neighbours' counts and shares take in part of that weight.", "The d shell of Nd is wide enough to take in part of the neighbours' states, so its weight in the filled states and at the Fermi level can be too high.", "The remaining notes are on the crystal's structure and ground state.", "Nd is calculated as trivalent, with its 4f electrons held in the core, so their moment and levels are left out. Its PAW file is pslibrary's, regenerated with an added f projector that was set by agreement with VASP."], "values": {"filled_shells": {"Nd 5d": {"electrons_per_atom": 2.4, "centre_eV": -2.76, "lower_mark_eV": -7.9, "upper_mark_eV": -0.3}, "Ni 3d": {"electrons_per_atom": 8.9, "centre_eV": -2.21, "lower_mark_eV": -3.6, "upper_mark_eV": -0.8}, "Si 3p": {"electrons_per_atom": 3.0, "centre_eV": -3.36, "lower_mark_eV": -6.0, "upper_mark_eV": -0.8}}, "states_at_the_fermi_level_per_eV_per_atom": 0.61, "mean_states_per_eV_per_atom_in_ranges_from_the_fermi_level": {"−1.5 to 0 eV": 0.72, "−0.3 to 0 eV": 0.8, "0 to 0.3 eV": 0.5, "0 to 1.5 eV": 0.34}, "shares_at_the_fermi_level_percent": {"Ni 3d": 49, "Nd 5d": 22, "Si 3p": 21, "the rest": 8}, "states_at_the_fermi_level_per_eV_per_atom_of_its_element": {"Nd 5d": 0.68, "Ni 3d": 0.74, "Si 3p": 0.33}}, "structure": {"cell": {"a": 4.035, "c": 9.584}, "sites": [["Nd", "2a", 0, 0, 0], ["Ni", "4d", 0, 0.5, 0.25], ["Si", "4e", 0, 0, 0.368]], "relaxed_in": "r²SCAN", "starting_structure": "a measured one from the Crystallography Open Database"}, "ground_state": {"method": "r²SCAN", "program": "our DFT code", "energy_above_hull_meV_per_atom": 0, "magnetic_order_without_4f_moments": "none"}, "notes_on_the_results": {"notes": ["Within 1.5 eV of the Fermi level the density of states, per eV and atom and averaged over about 0.1 eV, is highest (1.15) at −0.45 eV. It stays above half of that from −0.72 to +0.08 eV. Within 1.5 eV of the Fermi level it is lowest (0.15) at the upper end of that range."]}, "run_times": {"this_property": ["Our DFT code, r²SCAN single point with density of states (5 atoms, 10×10×10 k-mesh, 18×18×18 k-mesh for the density of states): 32 s on 4 vCPUs (AMD EPYC)."]}}